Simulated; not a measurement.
{"formula": "NiPt3Si4", "space_group": "P2_1/m", "property": "optical response and colour of a metal", "method": {"name": "r²SCAN", "program": "dft", "known_error": "In our tests on 21 metals, its reflectance near 633 nm missed the measured one by 4 percentage points in the median, but by 19 to 28 in copper, TiN and AuAl₂, and in an earlier test by 38 in VN."}, "notes": ["The spectrum is that of independent particles, without local fields or spin–orbit coupling. The free electrons' damping isn't calculated, but taken as 0.1 eV. The transitions between bands are smeared by 0.1 eV, and their lifetimes, which would smooth peaks and dips, are left out.", "A reflectance is a flat surface's at normal incidence, and the colour is that of its mirror reflection in daylight. They and ε are means over polarisations. The film is free-standing and has that mean ε, and the sunlight is AM1.5G. The sphere is far smaller than the wavelength, and a value for a range is a mean over photon energy.", "The lowest plasmon is taken as the first energy at which ε₁ rises through zero with an ε₂ under 2, or under 5 if that zero is sharp. The strongest peak of energy loss can lie far higher. Over 8 eV ε₁ often grazes zero, so the plasmon can be many eV wide, and another zero could have counted. Its energy hasn't been tested against measurement."], "values": {"unscreened_plasma_energy_of_free_electrons_eV": 4.41, "least_unscreened_plasma_energy_over_polarisations_eV": 3.7, "polarisation_of_plasmon_and_onset": "in the direction in which the crystal conducts best", "lowest_plasmon_eV": 20.77, "interband_onset_eV": null, "reflectance_percent": {"450 nm": 45, "550 nm": 43, "633 nm": 42, "650 nm": 42}, "permittivity_at_633_nm": {"ε1": 8.1, "ε2": 14}, "interband_ε2": {"0.5 eV": 37, "0.75 eV": 21, "1 eV": 16, "1.25 eV": 12, "1.5 eV": 12, "2 eV": 14, "3 eV": 16, "5 eV": 12}, "colour_CIELAB": {"L*": 72, "a*": -1, "b*": -2, "C*": 2}, "sunlight_absorbed_by_an_opaque_piece_percent": 50, "daylight_through_a_10_nm_film_percent": 29, "width_of_hyperbolic_range_eV": 0.0, "absorption_of_a_small_sphere_in_water_um2_per_um3": {"400 to 700 nm": 11, "700 to 1350 nm": 8.1}, "mean_interband_ε2_from_800_to_2500_nm": 18}, "structure": {"cell": {"a": 5.475, "b": 3.542, "c": 11.809, "beta": 90.08}, "sites": [["Ni", "2e", 0.002, 0.25, 0.3491], ["Pt", "2e", 0.5013, 0.25, 0.9006], ["Pt", "2e", 0.503, 0.25, 0.4035], ["Pt", "2e", 0.9995, 0.25, 0.841], ["Si", "2e", 0.306, 0.25, 0.7001], ["Si", "2e", 0.3152, 0.25, 0.217], ["Si", "2e", 0.82, 0.25, 0.0419], ["Si", "2e", 0.8422, 0.25, 0.5395]], "relaxed_in": "r²SCAN", "starting_structure": "an ordered model of a disordered alloy, made by putting other elements into a structure from the Materials Project or the Crystallography Open Database and relaxing it with the learned potential PET-OMat"}, "ground_state": {"method": "r²SCAN", "program": "dft", "energy_above_hull_meV_per_atom": 5, "magnetic_order": "none"}, "notes_on_the_results": {"notes": ["The free electrons' plasma energy is 4.41 eV (4.8 along a, 4.6 along b and 3.7 along c). The plasmon is given for light polarised in the direction in which the crystal conducts best. That polarisation's ε₁ first rises through zero at 1.26 eV, but with an ε₂ of 9.5 that is too damped to count as a plasmon. The lowest zero that is sharp, or has little loss, is the plasmon at 20.77 eV.", "Up to 8 eV, the mean ε₂ of the transitions between bands has a local peak of 16 at 2.9 eV. For light polarised in the direction in which the crystal conducts best, the ε₂ of the transitions between bands is already over 1 at 0.3 eV, the lowest energy that is looked at, so no onset is given. A clear window, in which it stays under 1 just above the plasmon, is looked for only where the plasmon lies under 5 eV.", "At 633 nm, depending on the polarisation, the reflectance runs from 39 to 44%, a contrast of 5 points.", "Between 0.5 and 5 eV, a small sphere of it in water absorbs with its most prominent peak at 1.24 eV, where its cross-section for each volume is 9.8 μm² per μm³ and ε is −0.88 + 9.4i for the polarisation that absorbs most. By 5 eV that cross-section has risen further, to 42. The sphere's plasmon needs ε₁ near −3.5 and a small ε₂.", "From 4.97 eV to 6.25 eV, ε₁ is negative for one polarisation and positive for another, and that is the widest of several such stretches. But to count as hyperbolic it has to be larger in size than ε₂ in both, and no such range is 0.05 eV wide. Within that stretch it comes nearest at 5.86 eV, where ε is −0.95 + 10i at 16° from c and 0.90 + 9.8i at 16° from a."]}, "run_times": {"this_property": ["r²SCAN single point with independent-particle optics (16 atoms, 270 k-points, 111 empty bands): 40 min on 16 vCPUs (AMD EPYC)."]}}